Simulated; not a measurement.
{"material": "KTaO₃/BaGeO₃ on DyScO₃(001)", "family": "junctions of perovskite oxides", "design": {"substrate": "DyScO3", "face": "001", "first": "KTaO3", "second": "BaGeO3"}, "method": "PAW at 520 eV. Each layer is relaxed in r²SCAN as a strained bulk crystal. Its band edges are those of a dielectric-dependent hybrid, which is PBE0 with its share of exact exchange set once to the inverse of the layer's electronic permittivity in r²SCAN. r²SCAN adds the shifts from a finer k-mesh and from spin–orbit coupling. The potentials at the atoms of an r²SCAN superlattice line up the two layers, whose middles are held while the interfaces relax, and the barriers are the mean of its two interfaces'.", "check_against_measurements": {"summary": "The barrier for holes was compared with five measured junctions (Schafranek et al., 2011; Treske et al., 2015; Baniecki et al., 2017; Kim et al., 2019; Hoffmann et al., 2026), which are too few for a verdict. Two of the five are photoemission values that their authors think 0.3 and 0.4 eV too small, and two more junctions were left out since laboratories disagree. Its mean error was 0.58 eV in a value, more than the measured values' mean size of 0.34 eV, and 0.43 eV in a change between two junctions, which beats predicting no change (0.73 eV) only through one of the five. Two barriers calculated as 1.1 eV were measured as 0.16 and 0.30 eV, and one calculated as −0.54 eV as 0.15 eV. HSE06, which hadn't been chosen beforehand, did better on the same five, with 0.37 eV in a value and 0.16 eV in a change. The barrier for electrons did worse than predicting no change, with a mean error of 1.2 eV on six junctions, whose values were derived from valence offsets and gaps, or from tunnelling fits that their authors call underestimates (Kim et al., 2017 and 2019; Cho et al., 2021). Alloys and the gaps are unchecked.", "properties": {"barrier for holes": {"bar": "missed, with too few cases, an error in a change of 0.43 eV, against a bar of 0.35 and 0.73 for predicting no change, and an error in a value of 0.58 eV, against a bar of 0.17", "least_change_taken_as_resolved": "0.75 eV"}}, "failed": {"barrier for electrons": "an error in a change of 0.83 eV, against a bar of 0.13 and 0.27 for predicting no change"}}, "no_result": "A layer has next to no gap in r²SCAN, so it has no permittivity to set the hybrid by.", "run_times": ["r²SCAN relaxation of a strained layer in the DFT code, 4 runs (20 atoms): 26 to 63 s each on 16 vCPUs (AMD EPYC, Intel Xeon).", "r²SCAN bands and permittivity of a strained layer in the DFT code (20 atoms): 91 s on 16 vCPUs (Intel Xeon).", "r²SCAN bands and permittivity of a strained layer in the DFT code, with no result: 11 s on 16 vCPUs (AMD EPYC).", "r²SCAN relaxation of the superlattice (120 atoms): 353 s on 16 vCPUs (Intel Xeon)."]}